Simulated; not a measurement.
{"formula": "Ti6Sn5", "space_group": "P6_3/mmc", "property": "Bader charges", "method": {"name": "r²SCAN, with Bader's analysis of the density", "program": "our DFT code", "known_error": "In our tests on over 100 crystals, our DFT code's and VASP's mean charges of an element differed by 0.01 e in the median, and by about 0.3 e at most, in perchlorates, where our DFT code's match a calculation with all the electrons."}, "notes": ["Sites are numbered by element in the order of the structure's list, and are given only where an element's atoms differ by 0.05 e or more.", "A Bader charge is not an oxidation state: in a salt it's usually smaller, and in an alloy it also counts how the atoms share the space.", "Our own script averages the atoms' charges, and gives any maximum of the density on a bond between two like atoms of a non-metal or metalloid to those atoms.", "Electrons between the atoms, as in an electride, count as an atom's unless the density has a maximum there.", "The values leave out spin–orbit coupling."], "caution": "The crystal's structure or ground state is in some doubt; see the notes after the results.", "structure": {"cell": {"a": 9.265, "c": 5.7}, "sites": [["Ti", "6g", 0.5, 0, 0], ["Ti", "6h", 0.1561, 0.3122, 0.25], ["Sn", "2a", 0, 0, 0], ["Sn", "2c", "1/3", "2/3", 0.25], ["Sn", "6h", 0.7954, 0.5908, 0.25]], "relaxed_in": "r²SCAN", "starting_structure": "a measured one from the Crystallography Open Database"}, "values": {"mean_charges_e": {"Ti": 0.96, "Sn": -1.15}, "charges_of_unlike_sites_e": {"Ti1": 0.9, "Ti2": 1.02, "Sn1": -0.95, "Sn2": -1.06, "Sn3": -1.25}, "mean_basin_volumes_Å3": {"Ti": 12.8, "Sn": 26.9}}, "ground_state": {"method": "r²SCAN", "program": "our DFT code", "energy_above_hull_meV_per_atom": 0, "magnetic_order": "antiferromagnetic", "kind_of_order_is_decided_in_this_method": false}, "notes_on_the_results": {"notes": ["The remaining notes are on the crystal's structure and ground state.", "Learned potentials relaxed some other structures of this formula and put them higher, and DFT didn't calculate them, so one may still be lower.", "The magnetic order is undecided, since the lowest states are too close to rank with confidence. DFT often gives a metal weak moments that the real one lacks, so this one's may not be real."]}, "run_times": {"this_property": ["Our DFT code, r²SCAN single point with Bader charges (44 atoms, 162 k-points, spin-polarised): 15 min on 16 vCPUs (AMD EPYC)."]}}